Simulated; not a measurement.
{"reaction": "Nb(NMe2)5 + H2 → NbH(NMe2)4 + HNMe2", "what": "Exchange of NMe2 in pentakis(dimethylamido)niobium with H2, in the gas", "ligands": {"NMe2": "dimethylamido"}, "about": "Each species is calculated as one uncharged molecule in vacuum, in its lowest form found, whatever its form in a real solid, liquid or vapour. Molecules are chosen to fill series, and some have never been made.", "series": ["Exchange of X in NbX5 with H2, in the gas", "Exchange of NMe2 in Nb(NMe2)5 with a co-reactant, in the gas"], "method": {"program": "The DFT code, in Gaussian basis sets, with all electrons and scalar relativity (X2C).", "structures": "Shapes, conformers and spins were searched with the learned potential OrbMol-v2. The lowest few of each spin were then relaxed in PBE0-D3(BJ), which also gave the harmonic vibrations. That used x2c-TZVPPall on C and H, and the energies' basis on other atoms.", "energies": "Single points on those structures, each with a search for lower electronic states, in x2c-TZVPPall (quadruple zeta from K on) with added diffuse functions, and with no counterpoise correction. Open shells are unrestricted, and so is a singlet where that lowers it. Each species has the spin that is lowest in ωB97M-V, which is the main method. ωB97M(2) is a double hybrid.", "CCSD(T)": "On restricted Hartree–Fock orbitals, in x2c-TZVPPall, plus MP2's change on going to x2c-QZVPPall with added diffuse functions. Hf to Hg instead have cc-pwCVTZ-PP and cc-pwCVQZ-PP, with core potentials. The valence is correlated, with any shells just under it, and the rest is frozen. It isn't extrapolated to a complete basis.", "thermal_terms": "An ideal gas at 1 bar, of rigid rotors with PBE0-D3(BJ)'s unscaled harmonic vibrations. The entropy of modes under about 100 cm⁻¹ is damped by Grimme's formula. Only one conformer counts, so entropies and free energies of floppy molecules are rough. All the methods share these terms, and the spin–orbit shift.", "charges_and_bond_orders": "Intrinsic charges and spin populations come from the DFT code's own form of intrinsic atomic orbitals, and bond orders are Wiberg–Mayer indices in similar orbitals.", "spin_orbit_coupling": "Its shift is that of self-consistent two-component PBE0, in a triple-zeta basis with spin–orbit core potentials on heavy atoms. A light degenerate radical has its first-order lowering instead, and a free F, Cl or Br atom has its hydride's shift plus that lowering (an atom's from the DFT code's built-in PBE atom)."}, "check_against_measurements": "This reaction counts as unchecked, as the check had too few cases like it. On 30 measured exchange enthalpies (nearly all the mean, per ligand, of replacing all of a centre's halides, methyls or hydrides with HF or water), ωB97M-V is off by a mean of 5 kJ/mol (11%), and passes the marks that were set beforehand.", "check_of_the_search": "Of 139 random reactions that were searched again, with 2.5 times the effort and other random starts, 0 of 263 species and 2 of 32 saddles came out over 4 kJ/mol lower. The largest fall in a barrier was 41 kJ/mol (13%). The reaction enthalpies moved by a mean of 0.1 kJ/mol (0.04%). That leaves out 1 whose repeat hadn't ended.", "products_less_reactants": {"enthalpy_at_298_K_kJ_per_mol": {"ωB97M-V": 48.2, "PBE0-D3(BJ)": 43.9, "r²SCAN-D4": 62.1, "ωB97M(2)": 57.8, "CCSD(T)": 61.6}, "agreement": "The 5 values agree on its sign. They span 18 kJ/mol, or 38% of ωB97M-V's.", "its_parts_kJ_per_mol": {"ωB97M-V electronic energy": 33.1, "spin–orbit shift": 0.0, "PBE0-D3(BJ) zero-point energy": 19.9, "heating to 298 K": -4.7}, "PBE0-D3(BJ)_entropy_at_298_K_J_per_mol_K": 89, "ωB97M-V_Gibbs_energy_at_1_bar_kJ_per_mol": {"298 K": 22, "500 K": 6, "700 K": -8}, "D3(BJ)_dispersion's_part_of_PBE0's_value_kJ_per_mol": 28.2}, "barrier": {"path": "One step, in the reactant's spin, in which one molecule of the co-reactant binds to the centre, and passes a hydrogen to the leaving ligand's donor atom. No other mechanism was searched, and one may be faster.", "search": "It's the lowest found in 48 tries with the learned potential OrbMol-v2, refined in PBE0-D3(BJ). Only the potential's own saddle, which lies close by, was followed downhill to both sides.", "check_against_measurements": "This kind of step is unchecked, as the check had no such case. A check on 9 measured activation energies (of β-hydride elimination from alkyls of B, Al and Ga, and of the decay of SiH4, Si2H6 and GeH4) missed its marks, as only 5 gave a saddle in PBE0. With ωB97M-V added for such saddles, 9 of the same cases give one, and ωB97M-V is off by a mean of 10 kJ/mol (6.3%), and most on Si2H6, whose saddle lies under its products. Its changes between like molecules are 83% off, and too few are clear for a verdict.", "from_the_separate_reactants_to_the_saddle_without_tunnelling": {"enthalpy_at_298_K_kJ_per_mol": {"ωB97M-V": 98.2, "PBE0-D3(BJ)": 83.2, "r²SCAN-D4": 86.5, "ωB97M(2)": 92.4}, "agreement": "The 4 values agree on its sign. They span 15 kJ/mol, or 15% of ωB97M-V's.", "its_parts_kJ_per_mol": {"ωB97M-V electronic energy": 92.6, "spin–orbit shift": 0.1, "PBE0-D3(BJ) zero-point energy": 12.7, "heating to 298 K": -7.2}, "PBE0-D3(BJ)_entropy_at_298_K_J_per_mol_K": -112, "ωB97M-V_Gibbs_energy_at_1_bar_kJ_per_mol": {"298 K": 132, "500 K": 156, "700 K": 182}, "D3(BJ)_dispersion's_part_of_PBE0's_value_kJ_per_mol": -8.1}, "saddle_in_PBE0-D3(BJ)": {"imaginary_wavenumber_cm⁻¹": 1090, "breaking": [{"bond": "H–H", "length_Å": 0.958, "order": 0.5}, {"bond": "Nb–N", "length_Å": 2.237, "order": 0.44}], "forming": [{"bond": "N–H", "length_Å": 1.438, "order": 0.3}, {"bond": "Nb–H", "length_Å": 2.068, "order": 0.21}], "moving_hydrogen's_intrinsic_charge_e": 0.16, "centre's_intrinsic_charge_e": 1.45, "atoms_Å": "Nb 0.000 0.000 0.000; C -3.148 -0.003 0.315; N -1.957 0.211 -0.464; C -2.316 0.742 -1.764; H -3.805 -0.744 -0.165; H -3.734 0.923 0.411; H -2.905 -0.358 1.314; H -2.992 0.054 -2.294; H -1.439 0.900 -2.388; H -2.849 1.700 -1.674; C 1.344 -0.622 2.732; N 1.453 -0.489 1.305; C 2.807 -0.724 0.862; H 0.341 -0.370 3.071; H 1.567 -1.649 3.061; H 2.056 0.041 3.244; H 3.177 -1.704 1.198; H 3.495 0.032 1.272; H 2.883 -0.692 -0.224; C -1.046 2.874 0.650; N 0.009 1.891 0.737; C 1.152 2.512 1.369; H -1.957 2.438 0.254; H -1.262 3.300 1.639; H -0.755 3.716 0.004; H 1.974 1.810 1.472; H 1.506 3.370 0.779; H 0.891 2.901 2.363; C -1.120 -2.673 -1.470; N -0.152 -2.169 -0.527; C 0.772 -3.206 -0.141; H -1.897 -1.933 -1.652; H -0.657 -2.918 -2.438; H -1.599 -3.596 -1.108; H 1.494 -3.442 -0.937; H 0.248 -4.144 0.097; H 1.336 -2.903 0.740; C 1.251 1.780 -2.184; N 0.969 0.449 -1.694; C 1.456 -0.534 -2.634; H 0.903 2.534 -1.483; H 0.761 1.954 -3.153; H 2.329 1.920 -2.343; H 2.537 -0.418 -2.794; H 0.973 -0.419 -3.614; H 1.263 -1.541 -2.272; H -0.992 -1.136 1.414; H -0.770 -1.726 0.694"}}, "rates": {"method": "Transition-state theory for this one path, with no tunnelling or recrossing, for a free precursor molecule in 100 Pa of the co-reactant. It's capped where the step or its reverse would outrun the collisions of hard spheres 5 Å across. It's the forward rate alone, in the high-pressure limit, so a small molecule at a reactor's pressure can be far slower, and a surface far faster. The rates aren't checked against measurements, and an error of 10 kJ/mol changes one 8-fold at 300 °C. The methods share their entropies, whose error can be tenfold too, and isn't in the spread.", "200 °C": {"log10_of_the_rate_per_s": {"ωB97M-V": -6.9, "PBE0-D3(BJ)": -5.2, "r²SCAN-D4": -5.6, "ωB97M(2)": -6.3}, "spread_across_methods_in_powers_of_ten": 1.7, "in_ωB97M-V": {"set_by": "the saddle", "ΔH_kJ_per_mol": 95, "log10_of_the_prefactor_of_exp(−ΔH/RT)_per_s": 3.6}}, "300 °C": {"log10_of_the_rate_per_s": {"ωB97M-V": -5.0, "PBE0-D3(BJ)": -3.7, "r²SCAN-D4": -4.0, "ωB97M(2)": -4.5}, "spread_across_methods_in_powers_of_ten": 1.4, "in_ωB97M-V": {"set_by": "the saddle", "ΔH_kJ_per_mol": 94, "log10_of_the_prefactor_of_exp(−ΔH/RT)_per_s": 3.5}}, "400 °C": {"log10_of_the_rate_per_s": {"ωB97M-V": -3.7, "PBE0-D3(BJ)": -2.6, "r²SCAN-D4": -2.8, "ωB97M(2)": -3.3}, "spread_across_methods_in_powers_of_ten": 1.2, "in_ωB97M-V": {"set_by": "the saddle", "ΔH_kJ_per_mol": 93, "log10_of_the_prefactor_of_exp(−ΔH/RT)_per_s": 3.5}}}, "species": [{"species": "Nb(NMe2)5", "name": "pentakis(dimethylamido)niobium", "formula": "C10H30N5Nb", "spin": "singlet", "starts_relaxed": {"by the learned potential": 40, "by DFT, until clearly higher": 1}, "in_PBE0-D3(BJ)": {"bonds_to_the_centre": [{"ligand": "NMe2", "count": 2, "distances_Å": {"Nb–N": 2.022}, "bond_order": 0.9, "relaxed_force_constant_N_per_m": 253, "ligand's_intrinsic_charge_e": -0.31}, {"ligand": "NMe2", "count": 2, "distances_Å": {"Nb–N": 2.04}, "bond_order": 0.9, "relaxed_force_constant_N_per_m": 243, "ligand's_intrinsic_charge_e": -0.31}, {"ligand": "NMe2", "count": 1, "distances_Å": {"Nb–N": 1.984}, "bond_order": 0.98, "relaxed_force_constant_N_per_m": 323, "ligand's_intrinsic_charge_e": -0.27}], "angles_degrees": {"N–Nb–N": [85, 87, 102, 109, 141, 156]}, "centre's_charge_e": {"intrinsic": 1.49, "Bader": 2.52}, "dipole_moment_D": 0.57, "highest_filled_level_eV": -5.45, "orbital_gap_eV": 4.81, "zero_point_energy_kJ_per_mol": 1075.5, "entropy_at_298_K_J_per_mol_K": 668, "strongest_harmonic_infrared_bands_[cm⁻¹,km/mol]": [[985, 512], [2956, 376], [2967, 619], [2978, 228], [2993, 389]], "atoms_Å": "Nb 0.000 0.000 0.000; C -3.018 -0.655 0.308; N -1.992 0.127 -0.322; C -2.547 1.195 -1.111; H -3.736 -1.043 -0.429; H -3.601 -0.068 1.036; H -2.585 -1.504 0.840; H -3.170 0.793 -1.923; H -1.760 1.798 -1.566; H -3.182 1.874 -0.523; C 1.181 -0.232 2.860; N 1.338 -0.444 1.449; C 2.522 -1.208 1.153; H 0.323 0.411 3.061; H 1.027 -1.176 3.407; H 2.073 0.241 3.297; H 2.529 -2.190 1.650; H 3.422 -0.671 1.487; H 2.619 -1.385 0.081; C -1.307 2.401 1.612; N -0.198 1.816 0.908; C 1.008 2.563 1.180; H -2.210 1.811 1.469; H -1.110 2.464 2.693; H -1.506 3.427 1.271; H 1.867 2.127 0.669; H 0.903 3.603 0.839; H 1.241 2.598 2.254; C -0.909 -2.513 -1.354; N -0.224 -2.020 -0.181; C -0.084 -3.073 0.787; H -1.040 -1.724 -2.096; H -0.336 -3.326 -1.822; H -1.904 -2.915 -1.113; H 0.534 -3.897 0.402; H -1.060 -3.511 1.049; H 0.372 -2.700 1.701; C 1.029 1.798 -2.227; N 0.966 0.468 -1.668; C 1.698 -0.479 -2.476; H 0.499 2.510 -1.596; H 0.580 1.828 -3.230; H 2.069 2.137 -2.324; H 2.762 -0.212 -2.533; H 1.312 -0.502 -3.505; H 1.620 -1.484 -2.063"}}, {"species": "H2", "name": "hydrogen", "formula": "H2", "smiles": "[H][H]", "spin": "singlet"}, {"species": "NbH(NMe2)4", "name": "tetrakis(dimethylamido)hydridoniobium", "formula": "C8H25N4Nb", "spin": "singlet", "starts_relaxed": {"by the learned potential": 32, "by DFT, until clearly higher": 2}, "in_PBE0-D3(BJ)": {"bonds_to_the_centre": [{"ligand": "H", "count": 1, "distances_Å": {"Nb–H": 1.747}, "bond_order": 0.79, "relaxed_force_constant_N_per_m": 176, "ligand's_intrinsic_charge_e": -0.23}, {"ligand": "NMe2", "count": 4, "distances_Å": {"Nb–N": 1.996}, "bond_order": 0.91, "relaxed_force_constant_N_per_m": 268, "ligand's_intrinsic_charge_e": -0.31}], "angles_degrees": {"H–Nb–N": [72, 115, 129], "N–Nb–N": [97, 98, 100, 104, 116, 142]}, "centre's_charge_e": {"intrinsic": 1.33, "Bader": 2.38}, "dipole_moment_D": 1.73, "highest_filled_level_eV": -5.71, "orbital_gap_eV": 5.35, "zero_point_energy_kJ_per_mol": 878.6, "entropy_at_298_K_J_per_mol_K": 616, "strongest_harmonic_infrared_bands_[cm⁻¹,km/mol]": [[978, 323], [992, 198], [1805, 259], [2970, 495], [2979, 302]], "atoms_Å": "Nb 0.000 0.000 0.000; H 0.389 0.662 -1.569; C 2.633 -0.234 1.366; N 1.226 -0.493 1.495; C 0.861 -1.128 2.729; H 2.999 0.439 2.155; H 2.848 0.244 0.405; H 3.227 -1.158 1.414; H -0.217 -1.300 2.770; H 1.134 -0.514 3.601; H 1.358 -2.102 2.853; C -2.747 -1.346 -0.307; N -1.932 -0.338 0.330; C -2.736 0.523 1.167; H -2.153 -1.963 -0.977; H -3.554 -0.887 -0.895; H -3.222 -1.999 0.440; H -3.515 1.032 0.583; H -2.132 1.290 1.650; H -3.240 -0.054 1.955; C 0.390 3.079 -0.727; N 0.189 1.987 0.187; C 0.162 2.482 1.548; H 0.403 2.719 -1.752; H 1.339 3.599 -0.527; H -0.409 3.828 -0.630; H -0.656 3.201 1.696; H 0.032 1.677 2.274; H 1.100 2.998 1.801; C 0.877 -1.657 -2.586; N 0.422 -1.506 -1.233; C 0.369 -2.785 -0.556; H 0.931 -0.687 -3.073; H 1.871 -2.127 -2.626; H 0.198 -2.300 -3.164; H -0.286 -3.489 -1.090; H 1.364 -3.245 -0.481; H -0.027 -2.691 0.459"}}, {"species": "HNMe2", "name": "dimethylamine", "formula": "C2H7N", "smiles": "CNC", "spin": "singlet"}], "run_times": ["search over shapes, conformers and spins, with the learned potential OrbMol-v2, 4 runs (2 to 46 atoms): 10 to 698 s each on 4 vCPUs (AMD EPYC).", "PBE0-D3(BJ) relaxations and vibrations, in the DFT code, 2 runs (38 to 46 atoms): 480 to 822 s each on 16 vCPUs (AMD EPYC).", "single points in four functionals, with PBE0's charges and bond orders, in the DFT code, 3 runs (38 to 48 atoms): 203 to 497 s each on 16 vCPUs (AMD EPYC).", "PBE0-D3(BJ) relaxations and vibrations, in the DFT code, 2 runs (2 to 10 atoms): 3 to 17 s each on 4 vCPUs (AMD EPYC).", "single points in four functionals, with PBE0's charges and bond orders, in the DFT code, 2 runs (2 to 10 atoms): 10 to 28 s each on 4 vCPUs (AMD EPYC).", "PBE0 single points without and with spin–orbit coupling, in the DFT code, 3 runs (38 to 48 atoms): 26 to 61 s each on 16 vCPUs (AMD EPYC).", "CCSD(T) in a triple-zeta basis, and MP2 in a quadruple-zeta one, in the DFT code, 2 runs (38 to 46 atoms): 91 to 259 s each on one H200.", "PBE0 single points without and with spin–orbit coupling, in the DFT code, 2 runs (2 to 10 atoms): 3 to 4 s each on 4 vCPUs (AMD EPYC).", "CCSD(T) in a triple-zeta basis, and MP2 in a quadruple-zeta one, in the DFT code (2 atoms): 3 s on 4 vCPUs (AMD EPYC).", "CCSD(T) in a triple-zeta basis, and MP2 in a quadruple-zeta one, in the DFT code (10 atoms): 11 s on 8 vCPUs (AMD EPYC).", "search for the saddle point, with the learned potential OrbMol-v2 (48 atoms): 2,753 s on 4 vCPUs (AMD EPYC).", "PBE0-D3(BJ) saddle search and vibrations, in the DFT code (48 atoms): 729 s on 16 vCPUs (AMD EPYC)."]}